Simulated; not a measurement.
{"formula": "NaCa2EuF8", "space_group": "I4/mmm", "property": "effective masses", "method": {"name": "r²SCAN without spin–orbit coupling or phonons, as the bare bands' conductivity masses, averaged over each edge's carriers at 300 K", "program": "The DFT code and BoltzTraP2 26.3.1"}, "notes": ["A carrier's mass is the harmonic mean over directions.", "The distance to the next band is the least at one k-point, among the states within 0.1 eV of the edge.", "A density-of-states mass is that of one band with both spins which would hold as many carriers.", "Spin–orbit coupling on its heavy atoms can change the masses markedly.", "The moments are held in their order, which a real crystal may have lost at 300 K. Another order, even of nearly the same energy, can halve or double a heavy mass.", "Values are capped at 50 mₑ. A heavier mass is only rough, and the interpolation's noise can make it far too light.", "Coordinates of k are in the reciprocal axes of the conventional cell.", "The remaining notes are on the crystal's structure and ground state.", "r²SCAN puts Eu's filled 4f levels too high, which narrows the gap of a compound of divalent Eu or closes it, and its volume can be 5% too small. It also binds trivalent Eu too weakly, by about 0.6 eV for each Eu atom beyond its usual error, in our test against measurement.", "Beside the open 4f shell of trivalent Ce, Eu or Yb, the gap in r²SCAN usually opens at the 4f levels, and was 4 to 8 times too narrow in our tests on five oxides.", "r²SCAN can choose the wrong magnetic order, or give one to a crystal that really has none."], "caution": "Some of these results are doubtful; see the notes after them.", "values": {"electron_mass_mₑ": 47, "electron_masses_by_direction_mₑ": {"in the ab plane": 33, "along c": "over 50"}, "electron_density_of_states_mass_mₑ": 16, "effective_density_of_conduction_states_at_300_K_per_cm3": 1.6e+21, "conduction_bottom_at": "zone-boundary point k = (0.5, 0.5, 0.5)", "distance_to_the_next_conduction_band_of_its_spin_eV": "over 5", "distance_to_the_conduction_bottom_of_the_other_spin_eV": 3.8, "hole_mass_mₑ": "over 50", "hole_masses_by_direction_mₑ": {"in the ab plane": "over 50", "along c": "over 50"}, "hole_density_of_states_mass_mₑ": 37, "effective_density_of_valence_states_at_300_K_per_cm3": 5.5e+21, "valence_top_at": "zone-boundary point k = (0.5, 0, 0.5)", "distance_to_the_next_valence_band_of_its_spin_eV": 0.0, "distance_to_the_valence_top_of_the_other_spin_eV": 1.33}, "structure": {"cell": {"a": 5.459, "c": 10.897}, "sites": [["Na", "2a", 0, 0, 0], ["Ca", "4d", 0, 0.5, 0.25], ["Eu", "2b", 0, 0, 0.5], ["F", "16m", 0.2432, 0.2432, 0.374]], "relaxed_in": "r²SCAN", "starting_structure": "a calculated one, made by putting other elements into a structure from the Materials Project or the Crystallography Open Database and relaxing it with the learned potential PET-OMat"}, "ground_state": {"method": "r²SCAN", "program": "dft", "energy_above_hull_meV_per_atom": 0, "magnetic_order": "ferromagnetic", "kind_of_order_is_decided_in_this_method": false}, "notes_on_the_results": {"notes": ["Electrons, whose edge lies at the zone-boundary point k = (0.5, 0.5, 0.5): 32.6 mₑ in the ab plane and 420 along c, with a harmonic mean of 47.1. Their density-of-states mass, that of one band with both spins which would hold as many carriers as all their valleys do, is 16.2 mₑ. At the edge's own wavevector, the next band of its spin lies 6.21 eV higher. Among the states within 0.1 eV of the edge, that vertical distance falls to about 5.32 eV. The other spin's edge lies about 3.80 eV higher.", "Holes, whose edge lies at the zone-boundary point k = (0.5, 0, 0.5): 55 mₑ in the ab plane and 370 along c, with a harmonic mean of 77. Their density-of-states mass, that of one band with both spins which would hold as many carriers as all their valleys do, is 36.6 mₑ. At the edge's own wavevector, the next band of its spin lies 0.04 eV lower. Among the states within 0.1 eV of the edge, that vertical distance falls to zero. The other spin's edge lies about 1.33 eV lower.", "The gap of these bands, 1.10 eV, is well under HSE06's, 5.32, so their edges may be other states than the real ones, or have other shapes.", "The remaining notes are on the crystal's structure and ground state.", "Its Eu has a moment of about 6 μB, which marks it as trivalent, or nearly so. The real trivalent ion has no moment in its ground state, since its orbital moment, which is left out here, cancels its spin. r²SCAN also puts its one empty majority-spin 4f level at or just above the Fermi level, which closes any real gap or makes it far too narrow.", "The magnetic order is undecided, since the lowest states are too close to rank with confidence.", "The gap depends on the order: in r²SCAN and on the same k-points, another state, with opposed spins and no net moment, has a gap that is 0.06 eV wider."], "on_the_method": {"known_error": "We have no test on magnets or on bands as narrow as its electrons' and holes', whose masses depend strongly on the functional, and whose real carriers often hop as small polarons."}}, "run_times": {"this_property": ["r²SCAN single point with band energies, 4 runs (12 atoms, 256 k-points, spin-polarised): from 8 s (bands at 40 k-points) to 30 s (bands at 320 k-points) on 16 vCPUs (AMD EPYC), summing to 68 s.", "BoltzTraP2, band interpolation and Boltzmann transport (12 atoms, 4 bands, 46 irreducible k-points): 5 s on 4 vCPUs (AMD EPYC).", "Together these used 18 vCPU-minutes."]}}